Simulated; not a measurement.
{"formula": "FeTiWO6", "space_group": "P4_2nm", "property": "band gap and magnetic moments under pressure", "method": {"name": "r²SCAN+U (U = 2.5 eV on Fe, 1.4 eV on Ti and 3 eV on W), from cells of slightly less and more volume with the shape and atoms relaxed, at 0 K", "program": "dft", "known_error": "In our tests of r²SCAN on nine mostly stiff crystals without moments, the gap's dE/d ln V was on average 1.0 eV from the measured one and its dE/dP 7 meV per GPa, though a soft crystal's error per GPa can be many times that, and those tests say nothing of a magnet's slopes."}, "notes": ["The slopes leave out spin–orbit coupling, which can change them.", "The remaining notes are on the crystal's structure and ground state.", "In our tests on oxides, the gap in r²SCAN with a U missed measured ones by 0.5 eV on average, and was about as often too wide as too narrow.", "r²SCAN+U can choose the wrong magnetic order, or give one to a crystal that really has none."], "caution": "Some of these results are doubtful; see the notes after them.", "values": {"gap_slope_with_pressure_meV_per_GPa": null, "gap_slope_with_log_volume_eV": null, "least_direct_gap_slope_with_log_volume_eV": null, "log_moment_slope_with_log_volume": null, "hydrostatic_bulk_modulus_GPa": null}, "structure": {"cell": {"a": 4.691, "c": 8.964}, "sites": [["Fe", "2a", 0, 0, 0], ["Ti", "2a", 0, 0, 0.3294], ["W", "2a", 0, 0, 0.6687], ["O", "4c", 0.1867, 0.1867, 0.5022], ["O", "4c", 0.2066, 0.2066, 0.8152], ["O", "4c", 0.2109, 0.2109, 0.1779]], "relaxed_in": "r²SCAN+U (U = 2.5 eV on Fe, 1.4 eV on Ti and 3 eV on W)", "starting_structure": "a calculated one from the Alexandria database"}, "ground_state": {"method": "r²SCAN+U", "program": "dft", "energy_above_hull_meV_per_atom": 33, "band_gap_eV": 1.25, "band_gap_with_spin_orbit_eV": 1.2, "magnetic_order": "antiferromagnetic"}, "notes_on_the_results": {"notes": ["Under pressure the structure rearranges, with atoms moving by up to 0.17 Å, so the numbers that follow may be far off, and don't count as results. With 2% less and more volume (steps of 0.02 in ln V), and the shape and atoms relaxed, in the same magnetic order, the pressure changes by +4.60 and −2.58 GPa, which is a bulk modulus of 179 GPa. Each 1% of volume changes a by 0.36% and c by 0.27%. The r²SCAN+U gap changes by +50 meV when squeezed and by +220 meV when stretched. Those make no single slope. The squeezed side alone gives a dE/d ln V of −2.51 eV and the stretched side 10.99, and neither counts as a result. The least direct gap changes by +60 meV when squeezed and by +200 meV when stretched. Those make no single slope. The squeezed side alone gives a dE/d ln V of −3.01 eV and the stretched side 10.00, and neither counts as a result. The integral of the spin density's size, which is 0.44 μB per atom, changes by −0.01% when squeezed and by +0.20% when stretched, so d ln m/d ln V is 0.05.", "Its elastic constants didn't settle whether the structure is mechanically stable, and these results are for it with its symmetry kept."]}, "run_times": {"this_property": ["r²SCAN+U relaxation in a fixed cell, 9 runs (36 atoms, 108 k-points, spin-polarised): from 1.7 min (3 steps) to 5.9 min (10 steps) on 16 vCPUs (AMD EPYC), summing to 33 min.", "r²SCAN+U single point with band energies, 3 runs (36 atoms, 108 k-points, spin-polarised): from 87 s (bands at 54 k-points) to 2.3 min (bands at 70 k-points) on 16 vCPUs (AMD EPYC), summing to 5.8 min.", "Together these used 10 vCPU-hours."]}}